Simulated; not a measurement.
{"formula": "Mg2SiO4", "space_group": "Cmc2_1", "property": "spontaneous polarisation and its reversal", "method": {"name": "r²SCAN, by the Berry phase along a path from a relaxed non-polar structure, at 0 K", "program": "The DFT code, with our own scripts for that structure, the path, the branch and the barrier", "known_error": "In our tests on 22 ferroelectric phases, the polarisation at 0 K was typically 28% from the one measured at finite temperature and usually too high, by half or more in all five with barriers under 5 meV per atom. At worst it was 6.6 times the measured one in SrBi₂Ta₂O₉ and 3.5 times in Sn₂P₂S₆, or 1.9 and 2.3 times other published values, which we took up only after seeing those misses. No measurement tests the barrier or the field."}, "notes": ["The polarisation by this route is the change from the reference, a non-polar structure halfway to the reversed crystal, on the one branch that the Berry phase follows over 8 points of a path from there to the crystal, which are interpolated and not relaxed. It is the charge that this route carries, and one that moves other atoms, or turns whole molecules, can give another size or the opposite sign.", "The reference was relaxed with its symmetry held, and is given with its own axes, origin and order of sites.", "The reference is the top of the path. Another route could be easier.", "The ideal field comes from the path's steepest slope of the energy against the polarisation, with the whole crystal turning over at once. Real crystals switch at far lower fields, by moving the walls between domains, if they don't break down first.", "Of five far references that were found, DFT was given only the one that a learned potential, PET-OMat, chose after relaxing each itself. No value here is the potential's.", "References were sought only in the crystal's primitive cell. An antipolar order that needs a larger cell wasn't tried, and could lie far lower, even below the crystal.", "The remaining notes are on the crystal's structure and ground state.", "The gap in r²SCAN is typically 20 to 30% too narrow, by our tests."], "caution": "Some of these results are doubtful; see the notes after them.", "structure": {"cell": {"a": 2.765, "b": 9.376, "c": 9.366}, "sites": [["Mg", "4a", 0, 0.1091, 0], ["Mg", "4a", 0, 0.3613, 0.169], ["Si", "4a", 0, 0.373, 0.8143], ["O", "4a", 0, 0.0061, 0.253], ["O", "4a", 0, 0.2477, 0.361], ["O", "4a", 0, 0.2946, 0.642], ["O", "4a", 0, 0.4548, 0.9776]], "relaxed_in": "r²SCAN", "starting_structure": "a calculated one from the Materials Project"}, "values": {"spontaneous_polarisation_μC_per_cm2": null, "switching_barrier_upper_bound_meV_per_atom": 18.1, "polar_well_depth_upper_bound_meV_per_atom": 8.9, "ideal_switching_field_upper_bound_MV_per_cm": 16.8, "polarisation_by_this_route_μC_per_cm2": 33.0, "its_components_along_the_axes_μC_per_cm2": {"c": 33.0}, "quanta_between_branches_μC_per_cm2": {"c": 124}, "shifts_along_the_polarisation_Å": {"Mg1": 0.33, "Mg2": 0.16, "Si": 0.06, "O1": -0.05, "O2": 0.02, "O3": 0.0, "O4": 0.02}, "reference_band_gap_eV": 5.64, "reference_energy_above_the_crystal_meV_per_atom": 18.1, "reference_structure": {"space_group": "P2_1/c", "cell": {"a": 2.781, "b": 9.428, "c": 4.876, "beta": 107.11}, "sites": [["Mg", "4e", 0.2715, 0.1562, 0.5349], ["Si", "2a", 0, 0, 0], ["O", "4e", 0.0707, 0.6666, 0.6552], ["O", "4e", 0.386, 0.5503, 0.2516]]}}, "ground_state": {"method": "r²SCAN", "program": "dft", "energy_above_hull_meV_per_atom": 208, "magnetic_order": "none"}, "notes_on_the_results": {"notes": ["The polarisation is given as this route's and not as the crystal's, since another route gives a different one, and might be the easier if the paths were relaxed.", "The shifts of the crystal's sites run from the reference to the crystal, and are measured from the mean of the O atoms. The largest shift in any direction is 0.47 Å, of Mg.", "The path has a gap at every point that was calculated.", "Another reference, in space group Cmcm, lies 8.9 meV per atom above the crystal, so the polar well is at most that deep. Its unrelaxed path's barrier is 234 meV per atom. By that route the polarisation would be 90.6 μC/cm² along −c, since other atoms end in other places, and so more or less charge is carried across the crystal.", "The search went on to far references, which take a large shear, or a shift of over 1.2 Å for some atom or 0.56 Å as a root mean square. Their paths' values are printed only for comparison, since a real crystal may well not switch by so long a route.", "A far one, in space group Cmcm, lies 63.3 meV per atom above the crystal. Its unrelaxed path's barrier is 208 meV per atom, and it carries 33.0 μC/cm².", "The remaining notes are on the crystal's structure and ground state.", "The crystal lies 208 meV per atom above another structure of this formula, a measured one (COD 9014297) in space group Pnma."]}, "run_times": {"this_property": ["r²SCAN relaxation, 4 runs (14 atoms, 80 k-points): from 14 s (2 steps) to 34 s (10 steps) on 4 vCPUs (Intel Xeon), summing to 95 s.", "r²SCAN relaxation (14 atoms, 80 k-points, 5 steps): 5 s on 16 vCPUs (AMD EPYC).", "r²SCAN single point, 3 runs (14 atoms): from 20 s (324 k-points) to 34 s (312 k-points) on 4 vCPUs (Intel Xeon), summing to 78 s.", "r²SCAN single point with band energies, 6 runs (14 atoms, 80 k-points): from 8 s (bands at 4 k-points) to 24 s (bands at 85 k-points) on 4 vCPUs (Intel Xeon), summing to 88 s.", "r²SCAN single point with band energies (14 atoms, 80 k-points, bands at 189 k-points): 6 s on 16 vCPUs (AMD EPYC).", "r²SCAN single point with Berry-phase polarisation, 6 runs (14 atoms, 500 k-points): 8 to 20 s each on 16 vCPUs, summing to 77 s.", "r²SCAN single point with Berry-phase polarisation, 19 runs (14 atoms): from 18 s (243 k-points) to 46 s (500 k-points) on 4 vCPUs (Intel Xeon), summing to 11 min.", "The learned potential PET-OMat, screening of polarisation-switching paths (14 atoms, 5 paths): 30 s on 4 vCPUs (AMD EPYC).", "Together these used 85 vCPU-minutes."]}}